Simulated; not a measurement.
{"formula": "ZnFe2O4", "space_group": "Fd-3m", "property": "the band gap in LAK, TASK, mTASK or HLE17, semilocal stand-ins for a hybrid", "method": {"name": "a meta-GGA made for gaps, starting from the crystal as relaxed in r²SCAN+U (U = 2.5 eV on Fe)", "program": "VASP 6.6.1", "settings": {"functional": "LAK"}, "run_in": "LAK", "in_general": "Each meta-GGA is self-consistent on the ground state's structure and magnetic order, without spin–orbit coupling. Against measured gaps, our mean signed errors for s–p semiconductors and for insulators over 4.5 eV were: TASK +0.1 and −0.5 eV, mTASK +0.4 and +0.5, LAK −0.2 and −2.4, HLE17 −0.3 and −1.7, and r²SCAN −0.6 and −2.5. All were low for oxides with empty d shells, and TASK averaged −0.7 in oxides and fluorides. VASP gives the levels, and our own scripts find the band edges. Any check in GPAW calls Libxc through a wrapper of our own for LAK and HLE17, and makes some of its PAW files afresh."}, "values": {"band_gap_in_LAK_in_eV": 1.3, "excess_of_the_least_direct_gap_over_the_band_gap_in_LAK_in_eV": 0.01}, "structure": {"origin_choice": 2, "cell": {"a": 8.449}, "sites": [["Zn", "8a", 0.125, 0.125, 0.125], ["Fe", "16d", 0.5, 0.5, 0.5], ["O", "32e", 0.26, 0.26, 0.26]], "relaxed_in": "r²SCAN+U (U = 2.5 eV on Fe)", "starting_structure": "a measured one from the Crystallography Open Database"}, "notes_on_the_results": {"notes": ["Band gap in LAK, by VASP, on the structure and in the magnetic order that r²SCAN+U gave: 1.30 eV, indirect. The least direct gap is 1.32 eV. That is in the zone of the magnetic cell, which is twice as large as the crystal's primitive cell and folds its bands.", "Band gap in r²SCAN+U itself, by our DFT code in the ground state: 1.89 eV, indirect.", "Moments within atomic spheres in LAK: Fe 3.99 μB (r²SCAN+U has 4.01), O 0.11 to 0.32 μB (r²SCAN+U has 0.10 to 0.28)."]}, "run_times": {"this_calculation": ["VASP, LAK ground state and band-edge search, including its r²SCAN start (28 atoms, 36 k-points, spin-polarised): 41 min on 16 vCPUs (AMD EPYC)."]}}